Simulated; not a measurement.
{"formula": "Tl2Mg(SeO4)2·6H2O", "space_group": "P2_1/c", "property": "Bader charges", "method": {"name": "r²SCAN, with Bader's analysis of the density", "program": "our DFT code", "known_error": "In our tests on over 100 crystals, our DFT code's and VASP's mean charges of an element differed by 0.01 e in the median, and by about 0.3 e at most, in perchlorates, where our DFT code's match a calculation with all the electrons."}, "notes": ["Sites are numbered by element in the order of the structure's list, and are given only where an element's atoms differ by 0.05 e or more.", "A Bader charge is not an oxidation state: in a salt it's usually smaller, and in an alloy it also counts how the atoms share the space.", "Our own script averages the atoms' charges, and gives any maximum of the density on a bond between two like atoms of a non-metal or metalloid to those atoms.", "The values leave out spin–orbit coupling.", "The remaining notes are on the crystal's structure and ground state.", "The gap in r²SCAN is typically 20 to 30% too narrow, by our tests.", "With spin–orbit coupling a gap in r²SCAN is usually too narrow, so it needn't be nearer the real one than the gap without."], "caution": "The crystal's structure or ground state is in some doubt; see the notes after the results.", "values": {"mean_charges_e": {"Tl": 0.85, "Mg": 1.78, "H": 0.64, "Se": 2.94, "O": -1.22}, "charges_of_unlike_sites_e": {"O1": -1.31, "O2": -1.15, "O3": -1.3, "O4": -1.14, "O5": -1.32, "O6": -1.15, "O7": -1.15}, "mean_basin_volumes_Å3": {"Tl": 31.5, "Mg": 4.6, "H": 1.7, "Se": 8.7, "O": 17.7}}, "structure": {"cell": {"a": 6.299, "b": 12.543, "c": 9.35, "beta": 105.1}, "sites": [["Tl", "4e", 0.3473, 0.1558, 0.6361], ["Mg", "2a", 0, 0, 0], ["H", "4e", 0.0037, 0.1864, 0.8584], ["H", "4e", 0.0674, 0.5973, 0.7622], ["H", "4e", 0.0975, 0.1227, 0.2452], ["H", "4e", 0.3192, 0.0849, 0.2125], ["H", "4e", 0.3387, 0.5569, 0.4011], ["H", "4e", 0.3313, 0.6399, 0.5243], ["Se", "4e", 0.2671, 0.6341, 0.0904], ["O", "4e", 0.0266, 0.1111, 0.838], ["O", "4e", 0.0324, 0.677, 0.1181], ["O", "4e", 0.1656, 0.1039, 0.1658], ["O", "4e", 0.2244, 0.5658, 0.9357], ["O", "4e", 0.2911, 0.5666, 0.4919], ["O", "4e", 0.3948, 0.5554, 0.228], ["O", "4e", 0.43, 0.7364, 0.0856]], "relaxed_in": "r²SCAN", "starting_structure": "a measured one from the Crystallography Open Database"}, "ground_state": {"method": "r²SCAN", "program": "our DFT code", "energy_above_hull_meV_per_atom": 0, "magnetic_order": "none"}, "notes_on_the_results": {"notes": ["The remaining notes are on the crystal's structure and ground state.", "The ground state's band edges weren't searched for again with spin–orbit coupling, so its gap with that may be too wide."]}, "run_times": {"this_property": ["Our DFT code, r²SCAN single point with Bader charges (62 atoms, 63 k-points): 37 s on 16 vCPUs (AMD EPYC)."]}}